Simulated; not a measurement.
{"formula": "C10H10N4", "space_group": "P-1", "property": "band gap", "method": {"name": "HSE06, without phonons or spin–orbit coupling, but for the values that name the coupling", "program": "dft", "known_error": ""}, "notes": ["Coordinates of k are in the reciprocal axes of the conventional cell."], "values": {"band_gap_eV": 3.67, "gap_type": "indirect", "valence_top_at": "zone-boundary point k = (0, 0, 0.5)", "conduction_bottom_at": "zone-boundary point k = (0, 0.5, −0.5)", "least_direct_gap_eV": 3.78, "least_direct_gap_at": "zone-boundary point k = (0, 0, 0.5)", "band_gap_with_spin_orbit_eV": 3.67}, "structure": {"cell": {"a": 3.783, "b": 5.845, "c": 9.887, "alpha": 102.71, "beta": 90.64, "gamma": 94.36}, "sites": [["C", "2i", -0.0094, 0.4216, 0.3035], ["C", "2i", 0.0574, 0.4563, 0.5603], ["C", "2i", 0.2507, 0.2906, 0.7816], ["C", "2i", 0.3035, 0.1714, 0.6452], ["C", "2i", 0.3586, 0.1965, 0.9028], ["H", "2i", 0.1116, 0.2552, 0.284], ["H", "2i", 0.1507, 0.2125, 0.9793], ["H", "2i", 0.4194, 0.0131, 0.871], ["H", "2i", 0.4286, 0.0061, 0.6241], ["H", "2i", 0.4065, 0.6999, 0.0444], ["N", "2i", 0.1056, 0.4976, 0.8057], ["N", "2i", 0.2112, 0.2533, 0.5361]], "relaxed_in": "r²SCAN+rVV10", "starting_structure": "a measured one from the Crystallography Open Database"}, "ground_state": {"method": "r²SCAN+rVV10", "program": "dft", "energy_above_hull_meV_per_atom": 209, "band_gap_eV": 2.52, "magnetic_order": "none"}, "notes_on_the_results": {"notes": ["Spin–orbit coupling doesn't change the gap in r²SCAN on this structure, and so is taken not to change HSE06's.", "The remaining notes are on the crystal's structure and ground state.", "Its volume ends 8% smaller than in the measured structure from which it began. The calculation leaves out thermal and zero-point expansion."]}, "run_times": {"this_property": ["HSE06 single point with band energies (24 atoms, 48 k-points, bands at 4 k-points): 14 s on 16 vCPUs (AMD EPYC).", "r²SCAN single point (24 atoms, 48 k-points): 8 s on 4 vCPUs (AMD EPYC).", "r²SCAN single point (24 atoms, 210 k-points): 8 s on 16 vCPUs (AMD EPYC).", "r²SCAN single point with band energies, 3 runs (24 atoms, 48 k-points): from 4 s (bands at 15 k-points) to 7 s (bands at 180 k-points) on 16 vCPUs (AMD EPYC), summing to 16 s.", "r²SCAN+SOC single point with band energies (24 atoms, 48 k-points, with a search for the band edges over many further k-points): 12 s on 16 vCPUs (AMD EPYC).", "Together these used 14 vCPU-minutes.", "Of these, the runs added for a study of the band edges with spin–orbit coupling (methods run: r²SCAN, r²SCAN+SOC) used 10 vCPU-minutes.", "A calculation may also rest on runs that weren't added for it."]}}